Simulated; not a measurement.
{"formula": "CsCuTe", "space_group": "C2/m", "property": "orbital make-up of the electronic states", "method": {"name": "r²SCAN+rVV10, with Löwdin's projections of the states", "program": "our DFT code", "known_error": "In our tests on 61 crystals, our DFT code and VASP agreed within 0.05 eV on a centre and 1 point on a share nine times in ten, but another choice of orbitals often changes a share by 10 to 60% of itself, and typically moves a centre by 0.1 eV, or by 0.3 for an early metal's d and 0.7 for a metal's p."}, "notes": ["Our DFT code projects the states on free atoms' orbitals, made orthogonal by Löwdin's method, and our own script averages over energy, so counts and shares are approximate.", "A shell's centre is the mean energy of the middle 80% of its filled states, over all its element's atoms, and its marks are the means around their 10% and 90% points. Its count includes its share of the bonds, so a formally empty shell has one too.", "Energies are from the valence-band top, and states are counted down to −12 eV, or −17 for Cs 5p, Te 5s and Te 5p. A shell may have gaps between its marks, so its centre is a mean and needn't be a level. Weight in a distant band can pull a mark far out, and the centre too.", "The shares of the highest filled and the lowest empty state are means over any states that are degenerate with them. Those within 0.3 eV can differ, since a flatter band nearby can outweigh that state.", "The empty d shell of Cs isn't projected on, so the other atoms' shares take in part of that weight.", "These states are calculated without spin–orbit coupling, which would split Cs 5p and Te 5p.", "The remaining notes are on the crystal's structure and ground state.", "r²SCAN+rVV10 puts Cu's and Ag's filled d levels too high, so such a compound's gap is typically 0.6 to 1.1 eV too narrow, and can close."], "caution": "Some of these results are doubtful; see the notes after them.", "values": {"filled_shells": {"Cs 5p": {"electrons_per_atom": 6.0, "centre_eV": -10.03, "lower_mark_eV": -10.3, "upper_mark_eV": -9.8}, "Cu 3d": {"electrons_per_atom": 9.8, "centre_eV": -2.91, "lower_mark_eV": -4.0, "upper_mark_eV": -1.8}, "Te 5s": {"electrons_per_atom": 1.8, "centre_eV": -11.76, "lower_mark_eV": -12.3, "upper_mark_eV": -8.7}, "Te 5p": {"electrons_per_atom": 5.1, "centre_eV": -3.12, "lower_mark_eV": -5.2, "upper_mark_eV": -1.3}}, "shares_within_0.3_eV_of_the_valence_band_top_percent": {"Te 5p": 59, "Cu 3d": 37, "the rest": 4}, "shares_within_0.3_eV_of_the_conduction_band_bottom_percent": {"Te 5p": 5, "Te 5s": 4, "Cu 3d": 2, "the rest": 90}, "shares_of_the_highest_filled_state_percent": {"Te 5p": 62, "Cu 3d": 36, "the rest": 2}, "shares_of_the_lowest_empty_state_percent": {"Te 5s": 26, "Te 5p": 3, "Cu 3d": 3, "the rest": 68}}, "structure": {"cell": {"a": 14.39, "b": 4.357, "c": 6.713, "beta": 103.01}, "sites": [["Cs", "4i", 0.0966, 0, 0.2985], ["Cu", "4i", 0.2173, 0, 0.9199], ["Te", "4i", 0.3693, 0, 0.2176]], "relaxed_in": "r²SCAN+rVV10", "starting_structure": "a calculated one from the Open Quantum Materials Database"}, "ground_state": {"method": "r²SCAN+rVV10", "program": "our DFT code", "energy_above_hull_meV_per_atom": 0, "magnetic_order": "none"}, "notes_on_the_results": {"notes": ["The highest energy at which Cs 5p holds most of the states is −9.72 eV, and the next band begins 4.05 eV above that.", "The rest of the states lies in shells that aren't named, such as most elements' outer s, or in no orbital, as between the atoms. At the conduction-band bottom it is so large that the named shells are a poor description. Most metals' empty p shells aren't projected on, so their neighbours' counts and shares take in part of that weight.", "The remaining notes are on the crystal's structure and ground state.", "Only estimates put some other structures of this formula higher, so one may still be lower. They rest partly on a stored DFT result in our DFT code's r²SCAN, shifted by a fit to the scale of our DFT code's r²SCAN+rVV10, and partly on structures that a learned potential relaxed, and DFT didn't."]}, "run_times": {"this_property": ["Our DFT code, r²SCAN+rVV10 single point with density of states (6 atoms, 144 k-points, 1,521-point k-mesh for the density of states): 35 s on 16 vCPUs (Intel Xeon)."]}}